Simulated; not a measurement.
{"formula": "Fe5Si3", "space_group": "P6_3/mcm", "property": "dilute substitutional solute", "of": {"solute": "As"}, "method": {"name": "r²SCAN supercell, relaxed in a fixed cell and corrected for its strain", "program": "dft", "known_error": "In pure non-magnetic metals, plain r²SCAN missed 22 measured heats of solution by 0.13 eV on average and up to 0.5, 32 changes of volume by 0.6 Å³ and up to 3.8, with transition metals' the worst, and 18 bindings with a vacancy by 0.07 eV and up to 0.2, and all three heats at saturation were 0.3 to 0.7 eV too high; no compound was checked; no magnet was checked in this functional."}, "notes": ["One atom of As took the place of one of Si or Fe in an antiferromagnetic supercell of 64 atoms that repeats every 8.2 Å, and the atoms were relaxed in the fixed cell. Each of five unlike sites was calculated.", "An element's sites are numbered in the order in which the structure lists them.", "The remaining notes are on the crystal's structure and ground state.", "r²SCAN puts the magnetic metals Cr, Fe and Co too low in energy beside many of their compounds, so one that has been made can seem unstable, most of all where that element is among its competing phases.", "r²SCAN can give a metal moments that are too large, or that the real one lacks, and can choose the wrong order."], "caution": "The crystal's structure or ground state is in some doubt; see the notes after the results.", "structure": {"cell": {"a": 6.72, "c": 4.671}, "sites": [["Fe", "4d", "1/3", "2/3", 0], ["Fe", "6g", 0.2343, 0, 0.25], ["Si", "6g", 0.6011, 0, 0.25]], "relaxed_in": "r²SCAN", "starting_structure": "a measured one from the Crystallography Open Database"}, "values": {"heat_of_solution_from_its_element_eV": null, "heat_of_solution_at_saturation_eV": null, "change_of_volume_Å3_per_solute_atom": null}, "ground_state": {"method": "r²SCAN", "program": "dft", "energy_above_hull_meV_per_atom": 6, "magnetic_order": "antiferromagnetic"}, "notes_on_the_results": {"notes": ["With the As on Si, a check fails. The crystal itself has a lower form, into which the defect lets it relax. With the atom put back, the supercell of 64 atoms relaxes to 3 meV per atom under the crystal, or 0.22 eV in all. There Fe has moved furthest, by 0.20 Å, and to within 0.1 Å the space group is Pmn2_1. In a metal, so small a gain may come from the sampling of k-points. So the numbers below are only as calculated, and none counts as a value.", "Its heat of solution on Si is 0.62 eV, counted from black As (space group Cmce, not its usual form). That is for the growth of the host that favours the solute most, with a chemical potential, counted from the element at 0 K, of −0.39 eV for Si, in equilibrium with solid Fe₃Si from our own calculations and solid FeSi from the Materials Project. The heat would be 0.72 eV on Si, 1.55 eV on Fe2, 1.96 eV on Fe2 and 3.48 eV on Fe1, in the growth that favours each. At saturation the heat on Si is 0.74 eV, with chemical potentials, counted from the elements at 0 K, of −0.12 eV for As and −0.39 eV for Si, in equilibrium with solid Fe₃Si from our own calculations, solid FeSi from the Materials Project and solid FeAs₂ from the Materials Project. That heat depends on how stable solid Fe₃Si really is, for which only a predicted structure was used. The higher the heat at saturation, the less dissolves.", "With the As on Si, relaxing moves the nearest atoms: 9 Fe by between 0.03 Å inwards and 0.27 Å outwards; 2 Si by 0.07 Å outwards. The As ends 0.06 Å off the site, and as nearest neighbours has 9 Fe at 2.31 to 2.83 Å and 2 Si at 2.81 Å. By the cell's stress and the host's bulk modulus, each atom of As would swell the crystal by 2.9 Å³, or 26% of a mean atom's volume. The solute is set against the supercell relaxed without it, which lies 0.22 eV under the undistorted crystal. The As itself has next to no moment. The cell has a net moment of 0.82 μB.", "On Si the As would change the volume by +3.0 Å³, and has 9 Fe at 2.33 to 2.60 Å and 2 Si at 2.81 Å. On Fe2 it would change the volume by +5.5 Å³, ends 0.83 Å off the site, and has 4 Fe at 2.25 to 2.69 Å and 2 Si at 2.51 Å. On Fe1 it would change the volume by +4.3 Å³, and has 2 Fe at 2.23 Å and 6 Si at 2.46 to 2.58 Å.", "With the As on Fe2, a check fails. The crystal itself has a lower form, into which the defect lets it relax. With the atom put back, the supercell of 64 atoms relaxes to 3 meV per atom under the crystal, or 0.22 eV in all. There Fe has moved furthest, by 0.19 Å, and to within 0.1 Å the space group is Pmn2_1. In a metal, so small a gain may come from the sampling of k-points. That bears only on a much dearer site's figure.", "No site between the atoms was calculated. Each cell was relaxed again after the As had been pushed 0.3 Å off its place, so that no symmetry could hold it. That lowered the cell's energy by 0.06 eV for the lone As on Si and 0.08 eV for the lone As on Fe2, and the results above are for those forms. A lower form may still have been missed. Zero-point motion and the entropy of vibrations are left out.", "The remaining notes are on the crystal's structure and ground state.", "In its magnetic order, a distortion strains the crystal by up to 1.2% and shifts atoms by up to 0.09 Å, which is averaged out in the structure that is given."]}, "run_times": {"this_property": ["Choice of a supercell: 1 s on 16 vCPUs (AMD EPYC).", "r²SCAN single point, 16 runs (spin-polarised): from 49 s (32 atoms, 490 k-points) to 12 min (64 atoms, 245 k-points) on 16 vCPUs (AMD EPYC), summing to 1.7 h.", "r²SCAN relaxation in a fixed cell, 17 runs (64 atoms, 24 k-points, spin-polarised): from 2.3 min (5 steps) to 5.8 min (12 steps) on 16 vCPUs (AMD EPYC), summing to 64 min.", "Together these used 44 vCPU-hours.", "Its runs, timed or not, include those on the perfect crystal, but not any shared ones behind its elements' energies and its competing phases."]}}